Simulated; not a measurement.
{"formula": "Ba2In2O5", "space_group": "C2/c", "property": "Bader charges", "method": {"name": "r²SCAN, with Bader's analysis of the density", "program": "our DFT code", "known_error": "In our tests on over 100 crystals, our DFT code's and VASP's mean charges of an element differed by 0.01 e in the median, and by about 0.3 e at most, in perchlorates, where our DFT code's match a calculation with all the electrons."}, "notes": ["A Bader charge is not an oxidation state: in a salt it's usually smaller, and in an alloy it also counts how the atoms share the space.", "Our own script averages the atoms' charges, and gives any maximum of the density on a bond between two like atoms of a non-metal or metalloid to those atoms.", "The remaining notes are on the crystal's structure and ground state.", "The gap of an oxide of Zn, Cd, In or tetravalent Sn in r²SCAN is often half the real one."], "caution": "The crystal's structure or ground state is in some doubt; see the notes after the results.", "values": {"mean_charges_e": {"Ba": 1.56, "In": 1.85, "O": -1.37}, "mean_basin_volumes_Å3": {"Ba": 23.6, "In": 13.6, "O": 14.9}}, "structure": {"cell": {"a": 10.415, "b": 5.986, "c": 10.404, "beta": 113.13}, "sites": [["Ba", "4c", 0.25, 0.25, 0], ["Ba", "4e", 0, 0.2306, 0.25], ["In", "8f", 0.1385, 0.2297, 0.6383], ["O", "4a", 0, 0, 0], ["O", "4d", 0.25, 0.25, 0.5], ["O", "4e", 0, 0.7479, 0.25], ["O", "8f", 0.2011, 0.445, 0.2052]], "relaxed_in": "r²SCAN", "starting_structure": "a calculated one from the Materials Project"}, "ground_state": {"method": "r²SCAN", "program": "our DFT code", "energy_above_hull_meV_per_atom": 34, "magnetic_order": "none"}, "notes_on_the_results": {"notes": ["The remaining notes are on the crystal's structure and ground state.", "Another structure of this formula, one from the Materials Project in space group Ima2, lies 33 meV per atom below the crystal."]}, "run_times": {"this_property": ["Our DFT code, r²SCAN single point with Bader charges (18 atoms, 147 k-points): 11 s on 16 vCPUs (AMD EPYC)."]}}